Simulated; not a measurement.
{"material": "Ag(111) on OsB₂(210) (ruthenium diboride structure)", "family": "metal films on borides", "design": {"metal": "Ag(111)", "substrate": "OsB2(210)"}, "interface": "Ag(111) on OsB₂(210) (ruthenium diboride structure)", "metal_structure": "fcc", "model": "A clean film on a clean face, at 0 K. It is strained to a common cell with at least six of its atoms to a layer, and never to a smaller one or a multiple of that, even where the two lattices match, so it usually meets the face at many different sites. The work of adhesion is the work to part them, or twice the metal's surface energy if that is less. The contact angle follows from it by the Young–Dupré equation.", "method": "r²SCAN+rVV10 with PAW at 450 eV, in the DFT code. The learned potential PET-MAD searched for the face's reconstruction and the film's placing, and DFT relaxed the lowest that it found, with the ceramic's lower half held and the film's outer layers rigid. There is no dipole correction. Each material's crystal and surface energy, and an insulator's band edges, were calculated once beforehand, and aren't among this design's timed runs.", "check_against_measurements": {"summary": "The work of adhesion was compared with published wetting, mostly read at second hand (Samsonov 1973, Passerone 2006 and 2007, and others). Nearly all is of liquid drops, whose works were divided by 0.78, the median ratio of the liquids' measured tensions to the calculated surface energies. On 18 pairs, changes were 1.21 J/m² off, against 1.36 for predicting none. All 18 were calculated to wet fully, though 13 were measured at over 90°, perhaps on oxidised faces. Each value is then twice the metal's surface energy, whatever the substrate. With one disputed pair, Cu on TiB₂, the method is no better than predicting no change. The height is unchecked. Those pairs are all on TiB₂, ZrB₂ and HfB₂, so the other borides are unchecked, as are films of Sb, Bi and compounds.", "properties": {"work of adhesion": {"bar": "missed, with an error in a change of 1.21 J/m² where at most 0.45 was allowed, and 55% of signs right where 80% were needed", "least_change_taken_as_resolved": "1.3 J/m²"}}}, "known_limit": "The work to part is the strained film's, while the metal's surface energy is the unstrained one. The contact angle, the cap on the work of adhesion and any interface energy therefore mix the two, and may be biased where the strain changes the film's area by over 5%, as it does in this cell. The size of that bias wasn't calculated.", "work_of_adhesion_J_per_m2": 2.29, "work_to_part_J_per_m2": 2.29, "work_to_part_before_sides_relax_J_per_m2": 2.69, "work_to_part_by_PET_MAD_J_per_m2": 1.64, "given_back_as_sides_relax_J_per_m2": {"film": 0.32, "ceramic": 0.07}, "contact_angle_degrees": 32, "metal_surface_energy_J_per_m2": 1.24, "ceramic_surface_energy_mean_of_both_faces_J_per_m2": 2.79, "first_layer_above_highest_ceramic_atom_angstrom": 1.54, "first_layer_to_nearest_ceramic_atom": {"Ag–B": {"least_angstrom": 2.26, "mean_angstrom": 2.6, "film_atoms": 12, "film_atoms_near_the_least": 8, "near_means_within_angstrom": 0.35}, "Ag–Os": {"least_angstrom": 2.69, "mean_angstrom": 3.0, "film_atoms": 12, "film_atoms_near_the_least": 8, "near_means_within_angstrom": 0.35}}, "in_the_top_angstrom_of_a_cell_of_the_bare_face": "3 B and 2 Os", "area_angstrom2": 79.6, "film_principal_strains": [-0.0204, -0.0581], "angle_as_laid_between_film_shortest_in_plane_bond_and_face_shortest_repeat_degrees": 0.0, "k_mesh": [3, 3, 1], "crystals": ["OsB₂ is indexed in Pmmn, with a = 2.871 Å, b = 4.674 Å, c = 4.071 Å, as DFT relaxed it. It started from the Crystallography Open Database's entry 1510804, which PET-MAD relaxed first."], "structure_relaxed_by_PET_MAD": {"cell_angstrom": [[0.0, 8.143, 0.0], [-9.779, 0.0, 0.0], [0.0, 0.0, 28.059]], "elements": ["B", "B", "Os", "Os", "B", "B", "B", "B", "Os", "Os", "B", "B", "B", "B", "Os", "Os", "B", "B", "B", "B", "Os", "Os", "B", "B", "B", "B", "Os", "Os", "B", "B", "B", "B", "Os", "Os", "B", "B", "B", "B", "Os", "Os", "B", "B", "B", "B", "Os", "Os", "B", "B", "B", "B", "Os", "Os", "B", "B", "B", "B", "Os", "Os", "B", "B", "B", "B", "Os", "Os", "B", "B", "B", "B", "Os", "Os", "B", "B", "Ag", "Ag", "Ag", "Ag", "Ag", "Ag", "Ag", "Ag", "Ag", "Ag", "Ag", "Ag", "Ag", "Ag", "Ag", "Ag", "Ag", "Ag", "Ag", "Ag", "Ag", "Ag", "Ag", "Ag", "Ag", "Ag", "Ag", "Ag", "Ag", "Ag", "Ag", "Ag", "Ag", "Ag", "Ag", "Ag", "Ag", "Ag", "Ag", "Ag", "Ag", "Ag", "Ag", "Ag", "Ag", "Ag", "Ag", "Ag"], "positions_angstrom": [[-8.04, 1.546, 5.5], [-8.04, 5.618, 5.5], [-8.819, 3.547, 5.911], [-8.819, 7.618, 5.911], [-9.694, 1.563, 5.973], [-9.694, 5.635, 5.973], [-5.363, 2.614, 6.166], [-5.363, 6.686, 6.166], [-6.279, 0.652, 6.41], [-6.279, 4.723, 6.41], [-7.074, 2.638, 6.522], [-7.074, 6.71, 6.522], [-2.782, 1.532, 6.831], [-2.782, 5.604, 6.831], [-3.68, 3.487, 7.118], [-3.68, 7.558, 7.118], [-4.489, 1.491, 7.223], [-4.489, 5.562, 7.223], [-0.12, 2.639, 7.437], [-0.12, 6.71, 7.437], [-1.039, 0.646, 7.566], [-1.039, 4.717, 7.566], [-1.864, 2.638, 7.938], [-1.864, 6.709, 7.938], [-7.213, 1.48, 8.157], [-7.213, 5.552, 8.157], [-8.068, 3.457, 8.539], [-8.068, 7.528, 8.539], [-8.97, 1.489, 8.666], [-8.97, 5.56, 8.666], [-4.57, 2.6, 8.838], [-4.57, 6.672, 8.838], [-5.438, 0.633, 9.104], [-5.438, 4.704, 9.104], [-6.306, 2.6, 9.371], [-6.306, 6.672, 9.371], [-1.915, 1.471, 9.524], [-1.915, 5.542, 9.524], [-2.766, 3.432, 9.833], [-2.769, 7.509, 9.809], [-3.654, 1.463, 10.063], [-3.648, 5.534, 10.037], [-9.021, 2.586, 10.249], [-9.016, 6.662, 10.243], [-0.146, 0.618, 10.413], [-0.137, 4.69, 10.398], [-0.994, 2.593, 10.764], [-0.988, 6.66, 10.736], [-6.354, 1.44, 10.931], [-6.352, 5.509, 10.931], [-7.19, 3.413, 11.275], [-7.192, 7.482, 11.272], [-8.112, 1.436, 11.453], [-8.104, 5.504, 11.442], [-3.696, 2.56, 11.664], [-3.692, 6.634, 11.624], [-4.561, 0.578, 11.841], [-4.538, 4.642, 11.806], [-5.426, 2.562, 12.063], [-5.415, 6.622, 12.03], [-1.066, 1.426, 12.315], [-1.054, 5.491, 12.286], [-1.925, 3.398, 12.579], [-1.917, 7.469, 12.53], [-2.804, 1.416, 12.748], [-2.784, 5.487, 12.681], [-8.209, 2.536, 12.976], [-8.232, 6.606, 12.942], [-9.1, 0.555, 13.099], [-9.094, 4.614, 13.069], [-0.12, 2.554, 13.406], [-0.133, 6.605, 13.407], [-8.308, 3.159, 15.496], [-10.94, 4.514, 15.324], [-3.794, 3.157, 15.206], [-6.17, 4.52, 14.171], [-8.321, 5.905, 15.505], [-10.929, 7.256, 15.352], [-3.621, 5.842, 14.748], [-6.197, 7.252, 14.106], [-8.255, 0.461, 15.653], [-10.957, 1.817, 15.33], [-3.644, 0.447, 14.699], [-6.159, 1.811, 14.166], [-7.738, 1.828, 17.926], [-10.257, 3.175, 17.776], [-2.97, 1.789, 17.641], [-5.361, 3.195, 17.646], [-7.762, 4.543, 17.864], [-10.264, 5.902, 17.768], [-2.969, 4.568, 17.636], [-5.516, 5.848, 16.729], [-7.656, 7.235, 17.919], [-10.266, 0.452, 17.784], [-3.099, 7.25, 17.49], [-5.487, 0.542, 16.76], [-6.925, 0.463, 20.206], [-9.37, 1.82, 20.206], [-2.035, 0.463, 20.206], [-4.48, 1.82, 20.206], [-6.925, 3.177, 20.206], [-9.37, 4.534, 20.206], [-2.035, 3.177, 20.206], [-4.48, 4.534, 20.206], [-6.925, 5.892, 20.206], [-9.37, 7.249, 20.206], [-2.035, 5.892, 20.206], [-4.48, 7.249, 20.206], [-8.555, 3.177, 22.559], [-10.999, 4.534, 22.559], [-3.665, 3.177, 22.559], [-6.11, 4.534, 22.559], [-8.555, 5.892, 22.559], [-10.999, 7.249, 22.559], [-3.665, 5.892, 22.559], [-6.11, 7.249, 22.559], [-8.555, 0.463, 22.559], [-10.999, 1.82, 22.559], [-3.665, 0.463, 22.559], [-6.11, 1.82, 22.559]]}, "structure_relaxed_by_DFT": {"cell_angstrom": [[0.0, 8.143, 0.0], [-9.779, 0.0, 0.0], [0.0, 0.0, 28.059]], "elements": ["B", "B", "Os", "Os", "B", "B", "B", "B", "Os", "Os", "B", "B", "B", "B", "Os", "Os", "B", "B", "B", "B", "Os", "Os", "B", "B", "B", "B", "Os", "Os", "B", "B", "B", "B", "Os", "Os", "B", "B", "B", "B", "Os", "Os", "B", "B", "B", "B", "Os", "Os", "B", "B", "B", "B", "Os", "Os", "B", "B", "B", "B", "Os", "Os", "B", "B", "B", "B", "Os", "Os", "B", "B", "B", "B", "Os", "Os", "B", "B", "Ag", "Ag", "Ag", "Ag", "Ag", "Ag", "Ag", "Ag", "Ag", "Ag", "Ag", "Ag", "Ag", "Ag", "Ag", "Ag", "Ag", "Ag", "Ag", "Ag", "Ag", "Ag", "Ag", "Ag", "Ag", "Ag", "Ag", "Ag", "Ag", "Ag", "Ag", "Ag", "Ag", "Ag", "Ag", "Ag", "Ag", "Ag", "Ag", "Ag", "Ag", "Ag", "Ag", "Ag", "Ag", "Ag", "Ag", "Ag"], "positions_angstrom": [[-8.04, 1.546, 5.5], [-8.04, 5.618, 5.5], [-8.819, 3.547, 5.911], [-8.819, 7.618, 5.911], [-9.694, 1.563, 5.973], [-9.694, 5.635, 5.973], [-5.363, 2.614, 6.166], [-5.363, 6.686, 6.166], [-6.279, 0.652, 6.41], [-6.279, 4.723, 6.41], [-7.074, 2.638, 6.522], [-7.074, 6.71, 6.522], [-2.782, 1.532, 6.831], [-2.782, 5.604, 6.831], [-3.68, 3.487, 7.118], [-3.68, 7.558, 7.118], [-4.489, 1.491, 7.223], [-4.489, 5.562, 7.223], [-0.12, 2.639, 7.437], [-0.12, 6.71, 7.437], [-1.039, 0.646, 7.566], [-1.039, 4.717, 7.566], [-1.864, 2.638, 7.938], [-1.864, 6.709, 7.938], [-7.213, 1.48, 8.157], [-7.213, 5.552, 8.157], [-8.068, 3.457, 8.539], [-8.068, 7.528, 8.539], [-8.97, 1.489, 8.666], [-8.97, 5.56, 8.666], [-4.57, 2.6, 8.838], [-4.57, 6.672, 8.838], [-5.438, 0.633, 9.104], [-5.438, 4.704, 9.104], [-6.306, 2.6, 9.371], [-6.306, 6.672, 9.371], [-1.915, 1.471, 9.524], [-1.915, 5.542, 9.524], [-2.768, 3.443, 9.836], [-2.772, 7.518, 9.823], [-3.656, 1.476, 10.062], [-3.65, 5.547, 10.045], [-9.024, 2.575, 10.224], [-9.02, 6.65, 10.221], [-0.162, 0.608, 10.383], [-0.153, 4.68, 10.379], [-0.997, 2.586, 10.737], [-0.994, 6.654, 10.727], [-6.357, 1.447, 10.928], [-6.353, 5.517, 10.928], [-7.201, 3.427, 11.278], [-7.203, 7.493, 11.273], [-8.1, 1.438, 11.434], [-8.092, 5.513, 11.428], [-3.717, 2.576, 11.673], [-3.711, 6.656, 11.642], [-4.571, 0.601, 11.832], [-4.544, 4.658, 11.804], [-5.439, 2.568, 12.088], [-5.426, 6.62, 12.075], [-1.107, 1.428, 12.305], [-1.092, 5.502, 12.29], [-1.921, 3.422, 12.529], [-1.918, 7.486, 12.512], [-2.823, 1.458, 12.797], [-2.807, 5.513, 12.73], [-8.229, 2.519, 12.962], [-8.245, 6.592, 12.945], [-9.123, 0.546, 13.028], [-9.11, 4.601, 13.014], [-0.135, 2.538, 13.397], [-0.141, 6.581, 13.417], [-8.357, 3.169, 15.444], [-10.97, 4.524, 15.244], [-3.772, 3.168, 15.091], [-6.201, 4.538, 14.144], [-8.37, 5.902, 15.458], [-10.961, 7.273, 15.323], [-3.65, 5.866, 14.796], [-6.218, 7.269, 14.135], [-8.307, 0.466, 15.586], [-10.975, 1.82, 15.307], [-3.662, 0.455, 14.699], [-6.173, 1.826, 14.216], [-7.75, 1.832, 17.832], [-10.27, 3.182, 17.701], [-2.998, 1.794, 17.572], [-5.382, 3.189, 17.509], [-7.774, 4.541, 17.79], [-10.286, 5.899, 17.687], [-2.996, 4.566, 17.559], [-5.541, 5.86, 16.742], [-7.711, 7.238, 17.835], [-10.284, 0.46, 17.719], [-3.116, 7.251, 17.489], [-5.498, 0.503, 16.767], [-6.927, 0.464, 20.084], [-9.372, 1.821, 20.084], [-2.038, 0.464, 20.084], [-4.482, 1.821, 20.084], [-6.927, 3.178, 20.084], [-9.372, 4.536, 20.084], [-2.038, 3.178, 20.084], [-4.482, 4.536, 20.084], [-6.927, 5.893, 20.084], [-9.372, 7.25, 20.084], [-2.038, 5.893, 20.084], [-4.482, 7.25, 20.084], [-8.557, 3.178, 22.437], [-11.002, 4.536, 22.437], [-3.668, 3.178, 22.437], [-6.112, 4.536, 22.437], [-8.557, 5.893, 22.437], [-11.002, 7.25, 22.437], [-3.668, 5.893, 22.437], [-6.112, 7.25, 22.437], [-8.557, 0.464, 22.437], [-11.002, 1.821, 22.437], [-3.668, 0.464, 22.437], [-6.112, 1.821, 22.437]]}, "notes_on_the_results": {"warnings": ["In every placing that PET-MAD tried, some atom left its layer, so this interface is not abrupt."]}, "run_times": ["search of a film's placings with PET-MAD (120 atoms): 91 s on 16 vCPUs (AMD EPYC).", "r²SCAN+rVV10 relaxation of a slab, 5 runs (48 to 120 atoms): 53 to 814 s each on 16 vCPUs (AMD EPYC, Intel Xeon)."]}